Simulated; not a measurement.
{"formula": "Na2MgNpSe4", "space_group": "P2/m", "property": "relaxed structure and formation energy", "method": {"name": "r²SCAN", "program": "dft", "known_error": "On compounds of Pa to Cm in our tests, with or without rVV10, it missed over 50 measured formation enthalpies by 0.07 to 0.08 eV per atom and 147 volumes by 2.2% on average. Its competing phases and elements may have used any of our builds."}, "notes": ["A learned potential took the relaxation's first steps, and DFT finished it. No distortion of lower symmetry was looked for, except any that an order of spins or orbitals brings, so the crystal may be unstable against one.", "The values with spin–orbit coupling rest on a further run, with no atom moved and the spins started along c. All the others leave it out. With Pa to Cm we haven't tested the coupling's effect on the formation energy against measurement, and it can differ much between functionals and between programs.", "In our tests the cohesive energies of Th to Cm missed by up to 1 eV per atom.", "A label such as Na1 counts that element's sites, in the structure's order.", "The formation energy is relative to bcc Na, hcp Mg, α-Np and trigonal Se.", "Our list of phases has no other structure of this formula, so none was compared.", "A partly filled 5f shell has several states in r²SCAN, and a calculation can end in one that is up to 0.1 eV per atom above the lowest, with another gap and another ranking of the magnetic orders.", "The moments on neptunium are the spins alone, without the orbital moment, which opposes the spin and is usually as large or larger. The real moments on neptunium, and their order, may be quite different, or they may vanish.", "Neptunium has no stable isotope, so this crystal is radioactive.", "r²SCAN can choose the wrong magnetic order, or give one to a crystal that really has none."], "structure": {"cell": {"a": 6.945, "b": 4.109, "c": 7.29, "beta": 108.64}, "sites": [["Na", "1a", 0, 0, 0], ["Na", "1e", 0.5, 0.5, 0], ["Mg", "1f", 0, 0.5, 0.5], ["Np", "1g", 0.5, 0, 0.5], ["Se", "2m", 0.2374, 0, 0.7204], ["Se", "2n", 0.2531, 0.5, 0.2693]], "relaxed_in": "r²SCAN", "before_relaxation": {"source": "a calculated one from the Alexandria database", "space_group": "P2/m", "cell": {"a": 6.968, "b": 4.111, "c": 7.359, "beta": 108.78}, "sites": [["Na", "1a", 0, 0, 0], ["Na", "1e", 0.5, 0.5, 0], ["Mg", "1f", 0, 0.5, 0.5], ["Np", "1g", 0.5, 0, 0.5], ["Se", "2m", 0.2366, 0, 0.7184], ["Se", "2n", 0.2565, 0.5, 0.2717]]}}, "values": {"formation_energy_eV_per_atom": -1.555, "energy_above_hull_meV_per_atom": 15, "cohesive_energy_eV_per_atom": 3.85, "band_gap_eV": 1.09, "gap_is_direct": false, "least_direct_gap_eV": 1.23, "density_g_per_cm3": 5.25, "volume_Å3_per_atom": 24.64, "magnetic_order": "antiferromagnetic", "kind_of_order_is_decided_in_this_method": true, "net_moment_μB_per_formula_unit": 0.0, "formation_energy_with_spin_orbit_eV_per_atom": -1.551, "band_gap_with_spin_orbit_eV": 1.03, "dimensions_of_bonding": 3, "is_polar": false, "nearest_neighbours_Å": {"Mg–Se": 2.79, "Np–Se": 2.79, "Na–Se": 2.99}, "neighbours": {"Na1": "6 Se (4 at 2.99 and 2 at 3.00 Å) [NaSe₆ octahedron, angles 84 to 96°]", "Na2": "6 Se (2 at 2.99 and 4 at 3.05 Å) [NaSe₆ octahedron, angles 85 to 95°]", "Mg": "6 Se (2 at 2.79 and 4 at 2.80 Å) [MgSe₆ octahedron, angles 85 to 95°]", "Np": "6 Se (2 at 2.79 and 4 at 2.85 Å) [NpSe₆ octahedron]", "Se1": "1 Np at 2.79 Å, 2 Mg at 2.80 Å and 3 Na (1 at 3.00 and 2 at 3.05 Å)", "Se2": "1 Mg at 2.79 Å, 2 Np at 2.85 Å and 3 Na at 2.99 Å"}, "lowest_mixture_of_other_formulas": [{"formula": "Na2NpSe3", "space_group": "C2/m", "share_of_atoms": 0.75, "formation_energy_eV_per_atom": -1.603, "structure_is_from": "Alexandria"}, {"formula": "MgSe", "space_group": "P6_3mc", "share_of_atoms": 0.25, "formation_energy_eV_per_atom": -1.473, "structure_is_from": "the Materials Project"}], "energy_above_that_mixture_meV_per_atom": 15}, "notes_on_the_results": {"notes": ["The hull is built from a list of measured and predicted phases of these elements, in the same method. Most of those were relaxed by a learned potential and then loosely by DFT, which in a few left the potential's cell as it was. Where a further search of such a phase's structure and magnetic order ended lower and lowers the hull, that result counts.", "Through its 6 Se, Na1 shares edges with 6 Na, 4 Mg and 2 Np, and corners with 6 Np. Through its 6 Se, Na2 shares edges with 6 Na, 2 Mg and 4 Np, and corners with 6 Mg. Through its 6 Se, Mg shares edges with 6 Na, 2 Mg and 4 Np, and corners with 6 Na. Through its 6 Se, Np shares edges with 6 Na, 4 Mg and 2 Np, and corners with 6 Na.", "The MgSe in the mixture lies 11 meV per atom below a measured form, which is in space group Fm-3m (COD 9008673).", "Its gap is called direct or indirect in the zone of the magnetic cell, which is twice as large as the crystal's primitive cell and folds its bands. r²SCAN puts the filled 5f levels of neptunium too high and the empty ones too low, so the real gap may be much wider than r²SCAN's."]}, "run_times": {"relaxation_and_ground_state": ["The learned potential PET-OMat, first guess at the structure, which DFT may not use (8 atoms): 7 s on 4 vCPUs (Intel Xeon).", "r²SCAN single point, 13 runs (spin-polarised): from 26 s (8 atoms, 36 k-points, light settings) to 3.5 min (8 atoms, 54 k-points) on 4 vCPUs (Intel Xeon), summing to 18 min.", "r²SCAN single point, 4 runs (spin-polarised): from 48 s to 3.7 min (both of those: 16 atoms, 100 k-points) on 16 vCPUs, summing to 8.7 min.", "r²SCAN relaxation, 3 runs (spin-polarised): from 63 s to 3.1 min (both of those: 16 atoms, 30 k-points, 2 steps) on 16 vCPUs (Intel Xeon), summing to 5.8 min.", "r²SCAN single point with band energies, 3 runs (16 atoms, spin-polarised): from 49 s (18 k-points, bands at 12 k-points) to 2.0 min (100 k-points, bands at 70 k-points) on 16 vCPUs (Intel Xeon), summing to 3.7 min.", "r²SCAN+SOC single point with band energies (16 atoms, 18 k-points, bands at 12 k-points): 12 min on 16 vCPUs (Intel Xeon).", "Together these used 9.2 vCPU-hours."]}}